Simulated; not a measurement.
{"formula": "Mg4GeSi", "space_group": "R-3m", "property": "orbital make-up of the electronic states", "method": {"name": "r²SCAN, with Löwdin's projections of the states", "program": "our DFT code", "known_error": "In our tests on 61 crystals, our DFT code and VASP agreed within 0.05 eV on a centre and 1 point on a share nine times in ten, but another choice of orbitals often changes a share by 10 to 60% of itself, and typically moves a centre by 0.1 eV, or by 0.3 for an early metal's d and 0.7 for a metal's p."}, "notes": ["Our DFT code projects the states on free atoms' orbitals, made orthogonal by Löwdin's method, and our own script averages over energy, so counts and shares are approximate.", "A shell's centre is the mean energy of the middle 80% of its filled states, over all its element's atoms, and its marks are the means around their 10% and 90% points. Its count includes its share of the bonds, so a formally empty shell has one too.", "Energies are from the valence-band top, and states are counted down to −17 eV. A shell may have gaps between its marks, so its centre is a mean and needn't be a level. Weight in a distant band can pull a mark far out, and the centre too.", "The shares of the highest filled and the lowest empty state are means over any states that are degenerate with them. Those within 0.3 eV can differ, since a flatter band nearby can outweigh that state."], "caution": "Some of these results are doubtful; see the notes after them.", "values": {"filled_shells": {"Ge 4s": {"electrons_per_atom": 1.7, "centre_eV": -8.57, "lower_mark_eV": -9.4, "upper_mark_eV": -5.1}, "Ge 4p": {"electrons_per_atom": 4.7, "centre_eV": -2.27, "lower_mark_eV": -4.2, "upper_mark_eV": -0.7}, "Si 3p": {"electrons_per_atom": 4.6, "centre_eV": -2.3, "lower_mark_eV": -4.2, "upper_mark_eV": -0.8}}, "shares_within_0.3_eV_of_the_valence_band_top_percent": {"Ge 4p": 51, "Si 3p": 44, "the rest": 5}, "shares_within_0.3_eV_of_the_conduction_band_bottom_percent": {"Ge 4s": 1, "Ge 4p": 1, "Si 3p": 1, "the rest": 98}, "shares_of_the_highest_filled_state_percent": {"Ge 4p": 53, "Si 3p": 44, "the rest": 3}, "shares_of_the_lowest_empty_state_percent": {"Ge 4s": 1, "the rest": 99}}, "structure": {"cell": {"a": 4.492, "c": 21.999}, "sites": [["Mg", "6c", 0, 0, 0.1253], ["Mg", "6c", 0, 0, 0.3752], ["Ge", "3a", 0, 0, 0], ["Si", "3b", 0, 0, 0.5]], "relaxed_in": "r²SCAN", "starting_structure": "a calculated one from the Materials Project"}, "ground_state": {"method": "r²SCAN", "program": "our DFT code", "energy_above_hull_meV_per_atom": 0, "magnetic_order": "none"}, "notes_on_the_results": {"notes": ["The rest of the states lies in shells that aren't named, such as most elements' outer s, or in no orbital, as between the atoms. At the conduction-band bottom it is so large that the named shells are a poor description. Most metals' empty p shells aren't projected on, so their neighbours' counts and shares take in part of that weight.", "The remaining notes are on the crystal's structure and ground state.", "In r²SCAN, a gap as narrow as this crystal's is often half the real one, or less."]}, "run_times": {"this_property": ["Our DFT code, r²SCAN single point with density of states (6 atoms, 8×8×8 k-mesh, 15×15×15 k-mesh for the density of states): 9 s on 16 vCPUs (AMD EPYC)."]}}